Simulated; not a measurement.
{"formula": "TiCoNiGe", "space_group": "F-43m", "property": "altermagnetism and spin splitting", "method": {"name": "r²SCAN", "program": "dft", "known_error": "Its classing of a given order agreed with a second analysis for all 137 antiferromagnets in our tests, so it is as sure as the calculated order and structure."}, "notes": ["In the calculated order, spins are opposed in half of the Co–Co pairs at 4.12 Å and in all at 5.83 Å. The real crystal's pattern can be another.", "The remaining notes are on the crystal's structure and ground state.", "r²SCAN puts the magnetic metals Cr, Fe and Co too low in energy beside many of their compounds, so one that has been made can seem unstable, most of all where that element is among its competing phases.", "r²SCAN can give a metal moments that are too large, or that the real one lacks, and can choose the wrong order."], "caution": "The crystal's structure or ground state is in some doubt; see the notes after the results.", "structure": {"cell": {"a": 5.832}, "sites": [["Ti", "4a", 0, 0, 0], ["Co", "4c", 0.25, 0.25, 0.25], ["Ni", "4d", 0.75, 0.75, 0.75], ["Ge", "4b", 0.5, 0.5, 0.5]], "relaxed_in": "r²SCAN", "starting_structure": "a calculated one from the Open Quantum Materials Database"}, "values": {"is_altermagnet": false, "largest_spin_moment_within_a_sphere_μB": 1.32}, "ground_state": {"method": "r²SCAN", "program": "dft", "energy_above_hull_meV_per_atom": 119, "magnetic_order": "antiferromagnetic"}, "notes_on_the_results": {"notes": ["It isn't an altermagnet, since a translation takes one spin's atoms to the other's, which makes the two spins' bands the same at every k-point. None of the orders that were searched is one.", "The remaining notes are on the crystal's structure and ground state.", "In its magnetic order, a distortion strains the crystal by up to 0.6% and shifts atoms by up to 0.03 Å, which is averaged out in the structure that is given."]}}